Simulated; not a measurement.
{"formula": "ScTi2Ni9", "space_group": "P4/mmm", "property": "orbital make-up of the electronic states", "method": {"name": "r²SCAN, with Löwdin's projections of the states", "program": "our DFT code", "known_error": "In our tests on 61 crystals, our DFT code and VASP agreed within 0.05 eV on a centre and 1 point on a share nine times in ten, but another choice of orbitals often changes a share by 10 to 60% of itself, and typically moves a centre by 0.1 eV, or by 0.3 for an early metal's d and 0.7 for a metal's p."}, "notes": ["Our DFT code projects the states on free atoms' orbitals, made orthogonal by Löwdin's method, and our own script averages over energy, so counts and shares are approximate.", "A shell's centre is the mean energy of the middle 80% of its filled states, over all its element's atoms, and its marks are the means around their 10% and 90% points. Its count includes its share of the bonds, so a formally empty shell has one too.", "Energies are from the Fermi level, and states are counted down to −12 eV, or −17 for Sc 3d and Ti 3d. A shell may have gaps between its marks, so its centre is a mean and needn't be a level. Weight in a distant band can pull a mark far out, and the centre too.", "Densities of states are of both spins, and are converged to about 5%, except beside narrow peaks and in dips. Those at the Fermi level are averaged over about 0.1 eV, so beside a steep edge they take in its tail.", "The rest of the states lies in shells that aren't named, such as most elements' outer s, or in no orbital, as between the atoms. Most metals' empty p shells aren't projected on, so their neighbours' counts and shares take in part of that weight.", "The d shell of Sc is wide enough to take in part of the neighbours' states, so its weight in the filled states and at the Fermi level can be too high."], "values": {"filled_shells": {"Sc 3d": {"electrons_per_atom": 2.1, "centre_eV": -2.55, "lower_mark_eV": -4.3, "upper_mark_eV": -0.8}, "Ti 3d": {"electrons_per_atom": 3.0, "centre_eV": -2.7, "lower_mark_eV": -4.5, "upper_mark_eV": -0.8}, "Ni 3d": {"electrons_per_atom": 8.9, "centre_eV": -1.95, "lower_mark_eV": -3.5, "upper_mark_eV": -0.6}}, "states_at_the_fermi_level_per_eV_per_atom": 0.44, "mean_states_per_eV_per_atom_in_ranges_from_the_fermi_level": {"−1.5 to 0 eV": 1.83, "−0.3 to 0 eV": 1.14, "0 to 0.3 eV": 0.16, "0 to 1.5 eV": 0.69}, "shares_at_the_fermi_level_percent": {"Ni 3d": 88, "Ti 3d": 4, "Sc 3d": 1, "the rest": 7}, "states_at_the_fermi_level_per_eV_per_atom_of_its_element": {"Sc 3d": 0.059, "Ti 3d": 0.1, "Ni 3d": 0.51}}, "structure": {"cell": {"a": 3.602, "c": 10.812}, "sites": [["Sc", "1a", 0, 0, 0], ["Ti", "2g", 0, 0, 0.3347], ["Ni", "1c", 0.5, 0.5, 0], ["Ni", "2e", 0, 0.5, 0.5], ["Ni", "2h", 0.5, 0.5, 0.3376], ["Ni", "4i", 0, 0.5, 0.1755]], "relaxed_in": "r²SCAN", "starting_structure": "a calculated one from the Alexandria database"}, "ground_state": {"method": "r²SCAN", "program": "our DFT code", "energy_above_hull_meV_per_atom": 8, "magnetic_order": "none"}, "notes_on_the_results": {"notes": ["Within 1.5 eV of the Fermi level the density of states, per eV and atom and averaged over about 0.1 eV, is highest (3.00) at −1.20 eV. Within 1.5 eV of the Fermi level it is lowest (0.047) at +0.45 eV."]}, "run_times": {"this_property": ["Our DFT code, r²SCAN single point with density of states (12 atoms, 400 k-points, 1,944-point k-mesh for the density of states): 28 s on 16 vCPUs (AMD EPYC)."]}}